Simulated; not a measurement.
{"formula": "La2PtZn7", "space_group": "P-4m2", "property": "plasma frequency and Fermi velocity", "method": {"name": "r²SCAN", "program": "The DFT code and BoltzTraP2 26.3.1", "known_error": "In our tests on 28 metals, its plasma frequencies missed the measured ones by 13% in the median and were mostly too high, most of all in the magnets Fe and FeSn, at 1.7 and 2.6 times the measured."}, "notes": ["BoltzTraP2 interpolated the bands from 276 irreducible k-points. The sums over the Fermi surface are at 300 K, without spin–orbit coupling. The plasma frequency is Drude's, unscreened. All electrons are taken to have one mean free path λ, which isn't calculated. Correlations that make electrons heavier are left out."], "values": {"plasma_frequency_eV": 4.18, "rms_fermi_velocity_1e5_m_per_s": 4.67, "resistivity_times_mean_free_path_1e-16_ohm_m2": 14.0, "lowest_plasma_frequency_eV": 3.05, "highest_plasma_frequency_eV": 4.64, "resistivity_times_mean_free_path_along_best_axis_1e-16_ohm_m2": 11.4, "resistivity_times_mean_free_path_along_worst_axis_1e-16_ohm_m2": 25.5}, "structure": {"cell": {"a": 4.378, "c": 10.083}, "sites": [["La", "2g", 0, 0.5, 0.2425], ["Pt", "1a", 0, 0, 0], ["Zn", "1b", 0.5, 0.5, 0], ["Zn", "1c", 0.5, 0.5, 0.5], ["Zn", "1d", 0, 0, 0.5], ["Zn", "2g", 0, 0.5, 0.6272], ["Zn", "2g", 0, 0.5, 0.8723]], "relaxed_in": "r²SCAN", "starting_structure": "a calculated one from the Alexandria database"}, "ground_state": {"method": "r²SCAN", "program": "dft", "energy_above_hull_meV_per_atom": 50, "magnetic_order": "none"}, "notes_on_the_results": {"notes": ["The plasma frequency is 4.64 eV in the ab plane and 3.05 along c, with a root mean square of 4.18. On their own k-mesh, these sums have 0.59 states per eV and atom at the Fermi level.", "The resistivity times λ is 11.4 × 10⁻¹⁶ Ω m² in the ab plane and 25.5 along c, with a harmonic mean of 14.0."]}, "run_times": {"this_property": ["r²SCAN single point with band energies (10 atoms, 256 k-points, bands at 50 k-points): 25 s on 4 vCPUs (Intel Xeon).", "r²SCAN single point with band energies, 4 runs (10 atoms, 256 k-points): from 16 s (bands at 126 k-points) to 39 s (bands at 320 k-points) on 16 vCPUs (AMD EPYC), summing to 99 s.", "BoltzTraP2, band interpolation and Boltzmann transport, 3 runs (10 atoms, 8 bands): from 4 s (50 irreducible k-points) to 6 s (276 irreducible k-points) on 4 vCPUs (AMD EPYC), summing to 14 s.", "Together these used 29 vCPU-minutes."]}}